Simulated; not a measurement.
{"film": "amorphous In–Ga–Zn oxide (In:Ga:Zn = 1:1:2)", "defect": "one added H", "method": "Plane-wave PAW DFT in VASP 6.6.1, with the potentials In_d, Ga_d_GW, Zn, O and H, at 450 eV, in a periodic amorphous cell of about 72 metal atoms, made self-consistent at the one k-point (¼, ¼, ¼). Each run begins with a rough one in PBEsol, which in a charged cell gives a BRMIX warning, as it starts from neutral atoms. Every run is a single point at a structure that r²SCAN relaxed in our DFT code, in a cell that a learned potential had quenched. A defect's structure is a minimum from a search about one site. It needn't be the lowest there, nor its charge the stable one. The cell has one defect for about 100 O, and a uniform background cancels any charge. Its O are matched to the perfect film's by the least movement, which also names any vacant site, and a distance from the defect is from the nearest of that site and its H. r²SCAN and LAK are meta-GGAs, and HSE06 is a screened hybrid. A quadrupole coupling, as NMR sees it, is C_Q = eQV_zz/h, where V_zz is the largest principal value in size of the electric field gradient at the nucleus, with the atoms at rest and no spin. η is that tensor's asymmetry, from 0 to 1, and near 1 the sign of C_Q means little. Q is 2.85783 for ²H, −25.58 for ¹⁷O, 772 for ¹¹⁵In, 107 for ⁷¹Ga and 122 for ⁶⁷Zn, in mb (Pyykkö, Mol. Phys. 116, 1328, 2018), the last good to 8%. The cores are frozen, so their polarisation is left out. The atoms described are any H, any hydroxyl's O, the nearest metal to any H on metal and, where electrons are trapped, the nearby metal or pair of metals whose spheres gain most s electrons in r²SCAN. Beside an H, those must also match the metals that hold the electrons in our DFT code. If that leaves no O or no metal, the most changed one is added, which is that within 4 Å whose 1s level the defect moves most, up or down. In, Ga and Zn count as bonded to O within 2.65, 2.35 and 2.5 Å, and to H within 2.45, 2.2 and 2.25, and H to O within 1.3.", "film's_making": "The film is modelled by 8 cubic, periodic and stoichiometric cells of 162 atoms, with no surface and no hydrogen of their own. A learned potential cooled each from a melt, at 30 K/ps from 1,900 to 700 K, at no pressure. Most compositions were cooled more slowly, but those like this one then tend to crystallise. r²SCAN relaxed the cells to zero pressure, though a cube keeps a shear stress of about 1 GPa, and aged them: it put a vacancy (neutral, and +2) or a proton at each O, or a hydride beside each metal atom, relaxed, undid that and relaxed again, and kept any form that was over 0.04 eV lower with no O–O or metal–metal bond. A wider search can still find lower ones. A sputtered or ALD film isn't made so, and its structure may differ.", "known_errors": "Against PySCF's r²SCAN with all electrons in 11 small molecules, the gradients at In, Ga and Zn were on average 10 to 12% too small with the usual potentials, and 2 to 4% with semicore ones, which free the next s and p shells. With either they were about 4% too small at O, and 3% too large at H. In four cells of amorphous InGaZnO₄, semicore potentials raised In's by 10%, Ga's by 9% and Zn's by 4%. No value here is corrected for that. In five defects' cells with the usual potentials, a cutoff of 600 eV or four k-points moved an element's in r²SCAN by under 1% on average. No larger cell was tried, and no second code has repeated a film.", "lab_check": "Against seven measured couplings of Zn, Ga and O in crystalline oxides and hydroxides, r²SCAN's median miss was 20%, which misses our bar of 15%, LAK's 20% and HSE06's 18%. r²SCAN's were 20 to 26% too small at three Ga, 43% at the one Zn, and up to 17% too large at three O. With semicore potentials, which we tried afterwards, its median miss was 18%. We found none at In or H, or in a film.", "series": "Quadrupole couplings: added H atoms in amorphous In–Ga–Zn oxide (In:Ga:Zn = 1:1:2)", "cell": {"name": "cell 3, site 120", "atoms_with_no_defect": "In18 Ga18 Zn36 O90", "side_Å": 12.61, "film's_density_g/cm³": 5.67}, "charge": "−1", "hydrogen_is": "a hydroxyl", "atoms_within_4_Å_of_the_defect_or_described_below,_by_their_numbers_in_this_cell,_xyz_in_Å": "H 162: 0.00 0.00 0.00; O 120: 0.78 0.19 -0.59; O 143: -1.42 -0.09 0.93; Zn 44: 0.97 2.04 0.01; Zn 43: 2.01 -1.29 0.31; O 127: 0.49 -2.40 -0.49; In 5: 0.05 -0.99 -2.32; Ga 18: -1.91 1.65 0.47; O 73: -0.76 2.50 -0.73; O 119: -1.81 -1.43 -1.55; Ga 22: -0.97 -0.71 2.58; Ga 35: -1.41 -2.57 -0.14; O 76: 1.07 2.12 1.96; O 125: 0.48 -1.79 2.59; In 10: 2.62 0.41 2.24; O 100: 2.08 -0.69 -2.85; O 156: -0.69 0.67 -3.48; Zn 55: 0.09 2.27 -2.83; O 81: -3.43 1.32 -0.58; O 147: -1.99 2.72 1.96; In 9: -3.71 -0.65 -1.20", "about_this_form": ["In r²SCAN this form's highest filled level lies over the conduction edge or within 0.3 eV of it, so in a larger cell the band may take its electrons.", "Its H is bonded as at charge +1, and metals nearby trap the two further electrons. Except in Ga-rich films with no In, such forms nearly always lie over their site's form at +1 in HSE06, even with the Fermi level at the conduction edge."], "nuclei": [{"nucleus": "²H of atom 162", "is": "a hydroxyl's H", "neighbours_(and_how_many_O_each_metal_has)": "nearest O at 0.996 and 1.70 Å; its O has Zn at 1.95 Å (4 O), Zn at 2.13 Å (4 O), In at 2.22 Å (6 O)", "C_Q_MHz": {"r²SCAN": 0.199, "LAK": 0.197, "HSE06": 0.201}, "η": {"r²SCAN": 0.06, "LAK": 0.07, "HSE06": 0.06}}, {"nucleus": "¹⁷O of atom 120", "is": "a hydroxyl's O", "neighbours_(and_how_many_O_each_metal_has)": "Zn at 1.95 Å (4 O), Zn at 2.13 Å (4 O), In at 2.22 Å (6 O); H at 0.996 Å", "from_the_defect_Å": 1.0, "in_the_perfect_film": "Zn at 1.88 Å (4 O), Zn at 1.88 Å (4 O), In at 2.08 Å (5 O)", "moved_from_there_Å": 1.65, "in_the_perfect_film_in_r²SCAN": {"C_Q_MHz": 4.4, "η": 0.54}, "C_Q_MHz": {"r²SCAN": -4.38, "LAK": -4.84, "HSE06": -4.44}, "η": {"r²SCAN": 0.52, "LAK": 0.45, "HSE06": 0.6}}, {"nucleus": "¹¹⁵In of atom 10", "is": "a metal with a share of the trapped electrons", "neighbours": "O at 2.08, 2.26, 2.32 and 2.40 Å; nearest metal Zn at 2.64 Å", "from_the_defect_Å": 3.47, "in_the_perfect_film": "O at 2.03, 2.08, 2.12, 2.19 and 2.22 Å; nearest metal Zn at 2.99 Å", "moved_from_there_Å": 0.25, "s_electrons_gained_in_r²SCAN": 0.2, "in_the_perfect_film_in_r²SCAN": {"C_Q_MHz": 349, "η": 0.67}, "C_Q_MHz": {"r²SCAN": -407, "LAK": -419, "HSE06": -435}, "η": {"r²SCAN": 0.51, "LAK": 0.47, "HSE06": 0.49}}], "other_atoms_within_4_Å": {"columns": "the atom (and its neighbours), its distance from the defect in Å, C_Q in MHz in the perfect film in r²SCAN, the same here in r²SCAN, LAK and HSE06, and η here in r²SCAN", "rows": ["O 143 (Ga2, was Ga3) 1.70 5.48 -4.51 -4.26 -4.73 0.49", "Zn 44 (4 O) 2.26 -25.9 -13.8 -14.0 -14.3 0.52", "Zn 43 (4 O) 2.41 30.7 17.8 18.6 18.5 0.71", "O 127 (InGaZn2) 2.49 2.45 2.65 2.62 2.64 0.56", "In 5 (6 O, was 5 O) 2.53 261 -221 -222 -231 0.53", "Ga 18 (4 O) 2.56 -11.4 12.4 12.4 12.9 0.44", "O 73 (GaZn3) 2.71 3.08 -2.94 -2.79 -3.12 0.50", "O 119 (In2Ga) 2.78 4.21 4.80 4.44 5.05 0.28", "Ga 22 (4 O) 2.84 16.4 15.9 16.0 16.8 0.65", "Ga 35 (5 O) 2.94 -26.7 -28.4 -28.6 -29.5 0.77", "O 76 (InZn3) 3.07 1.22 1.94 1.89 1.97 0.41", "O 125 (GaZn2) 3.18 -3.35 3.84 3.72 4.11 0.91", "O 100 (In2Zn2) 3.60 2.65 -2.10 -1.98 -2.19 0.82", "O 156 (In2Zn) 3.61 4.74 4.90 4.53 5.16 0.28", "Zn 55 (4 O) 3.63 -32.2 -34.9 -35.2 -36.7 0.90", "O 81 (In2Ga) 3.72 5.33 5.22 4.79 5.50 0.16", "O 147 (GaZn3) 3.90 -4.27 -3.88 -3.72 -4.04 0.66", "In 9 (5 O) 3.95 -165 -134 -134 -141 0.97"]}, "run_times": ["r²SCAN ground state, with core levels and field gradients, in VASP, 2 runs (162 to 163 atoms): 491 to 620 s each on 16 vCPUs (AMD EPYC, Intel Xeon).", "LAK ground state, with core levels and field gradients, in VASP (163 atoms): 887 s on 16 vCPUs (AMD EPYC).", "HSE06 ground state, with core levels and field gradients, in VASP (163 atoms): 3,330 s on 16 vCPUs (AMD EPYC)."]}